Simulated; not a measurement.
{"formula": "RbMnAuTe2", "space_group": "Cmme", "property": "magnetic ground state among collinear orders", "method": {"name": "r²SCAN+rVV10", "program": "dft", "known_error": "On insulators without a U in our tests, it told rightly whether a magnet has a net moment or is an antiferromagnet in 124 of 135, missed measured ordered moments by 0.4 μB on average, and gave an order to 9 of 22 that really have none. Its competing phases and elements may have used any of our builds. Put on one zero, their energies agreed within 0.13 meV per atom in nine of ten, but about one magnetic run in fifty ended in another state."}, "notes": ["The moments are spins alone, and a site's is that within a sphere whose radius is about 0.4 of its atom's shortest bond.", "The values with spin–orbit coupling rest on a further run, with no atom moved and the spins started along c. All the others leave it out.", "Without a U, the gap in r²SCAN+rVV10 of a compound with moments on an open d shell can be several times too narrow.", "With spin–orbit coupling a gap in r²SCAN+rVV10 is usually too narrow, so it needn't be nearer the real one than the gap without."], "caution": "Some of these results are doubtful; see the notes after them.", "values": {"magnetic_order": "antiferromagnetic", "kind_of_order_is_decided_in_this_method": true, "net_moment_μB_per_formula_unit": 0.0, "site_moments_μB": {"Mn": [4.27, -4.27]}, "with_spin_orbit": {"sizes_of_spin_moments_μB": {"Mn": 4.26}}, "without_it_on_the_same_k_points": {"sizes_of_spin_moments_μB": {"Mn": 4.27}}, "list_of_orders": [{"order": "the ground state's order (spins opposed in all of the Mn–Mn pairs at 3.27 Å, none at 6.54 Å, all at 6.58 Å and all at 7.52 Å)", "energy_meV_per_magnetic_atom": -165}, {"order": "spins opposed in all of the Mn–Mn pairs at 3.27 Å, none at 6.54 Å, all at 6.58 Å and none at 7.52 Å", "energy_meV_per_magnetic_atom": -163}, {"order": "spins opposed in all of the Mn–Mn pairs at 3.27 Å, none at 6.54 Å, none at 6.58 Å and all at 7.52 Å", "energy_meV_per_magnetic_atom": -160}, {"order": "spins opposed in all of the Mn–Mn pairs at 3.27 Å, none at 6.54 Å, none at 6.58 Å and none at 7.52 Å", "energy_meV_per_magnetic_atom": -158}, {"order": "parallel spins", "energy_meV_per_magnetic_atom": 0}]}, "structure": {"cell": {"a": 6.365, "b": 14.943, "c": 6.682}, "sites": [["Rb", "4g", 0, 0.25, 0.2778], ["Mn", "4a", 0.25, 0, 0], ["Au", "4d", 0, 0, 0.5], ["Te", "8m", 0, 0.1155, 0.7893]], "relaxed_in": "r²SCAN+rVV10", "starting_structure": "a calculated one from the Alexandria database"}, "ground_state": {"method": "r²SCAN+rVV10", "program": "dft", "energy_above_hull_meV_per_atom": 20}, "notes_on_the_results": {"notes": ["By their coarse meshes of k-points, the list's energies can be several meV off.", "Spins are opposed in all of the Mn–Mn pairs at 3.18 Å.", "This is the lowest state found from ten collinear starts. The list's distances and energies, per Mn, are from rougher runs with fewer k-points, on the structure relaxed from parallel spins. With the two compared states relaxed and with the full k-points, this state lies 181 meV per Mn below parallel spins. The list leaves out further states, from −84 up.", "The ground state's band edges weren't searched for again with spin–orbit coupling, so its gap with that may be too wide."]}}